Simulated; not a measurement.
{"formula": "C8H3F2MnO5", "space_group": "P2_1/c", "property": "relaxed structure and formation energy", "method": {"name": "r²SCAN+rVV10", "program": "dft", "known_error": "On molecular and organic crystals with hydrogen in our tests, none with a Hubbard U, it put 14 formation energies 0.1 eV per atom below their measured enthalpies, and made volumes 5% too small, on average. Its competing phases and elements may have used any of our builds. Put on one zero, their energies agreed within 0.13 meV per atom in nine of ten, but about one magnetic run in fifty ended in another state."}, "notes": ["The hull is built from a list of measured and predicted phases of these elements, in the same method. Most of those were relaxed by a learned potential and then loosely by DFT, which in a few left the potential's cell as it was.", "In our tests the cohesive energies of 22 transition metals missed by 0.4 eV per atom on average, and a compound carries its elements' errors in proportion.", "The cohesive energy is relative to free atoms, and not to free molecules.", "An organic compound can lie far above the hull and still keep, since its bonds change only over high barriers.", "The groups are judged by their atoms' distances, and leave out bonds to metals.", "A label such as H1 counts that element's sites, in the structure's order.", "Our list of phases has no other structure of this formula, so none was compared.", "In a crystal of molecules, the gap in r²SCAN+rVV10 was typically 35 to 45% narrower than by G₀W₀ in our tests."], "structure": {"cell": {"a": 9.446, "b": 7.515, "c": 13.098, "beta": 89.76}, "sites": [["Mn", "4e", 0.2205, 0.1887, 0.1229], ["H", "4e", 0.3178, 0.6066, 0.3114], ["H", "4e", 0.3417, 0.5671, 0.0386], ["H", "4e", 0.3712, 0.6961, 0.1555], ["C", "4e", 0.0502, 0.2335, 0.1875], ["C", "4e", 0.1555, 0.1803, 0.5137], ["C", "4e", 0.1637, 0.5176, 0.5637], ["C", "4e", 0.2874, 0.0657, 0.2349], ["C", "4e", 0.2905, 0.0632, 0.6785], ["C", "4e", 0.2966, 0.0317, 0.7905], ["C", "4e", 0.3358, 0.572, 0.1212], ["C", "4e", 0.4012, 0.1855, 0.0714], ["O", "4e", 0.0556, 0.7349, 0.7745], ["O", "4e", 0.1151, 0.0951, 0.4482], ["O", "4e", 0.1288, 0.6459, 0.524], ["O", "4e", 0.33, 0.5193, 0.8], ["O", "4e", 0.4842, 0.6891, 0.4562], ["F", "4e", 0.1735, 0.0814, 0.8396], ["F", "4e", 0.401, 0.1354, 0.8349]], "relaxed_in": "r²SCAN+rVV10", "before_relaxation": {"source": "a measured one from the Crystallography Open Database", "space_group": "P2_1/c", "cell": {"a": 9.847, "b": 7.692, "c": 13.472, "beta": 91.41}, "sites": [["Mn", "4e", 0.2204, 0.1995, 0.1231], ["H", "4e", 0.3191, 0.5944, 0.2999], ["H", "4e", 0.3251, 0.569, 0.0555], ["H", "4e", 0.362, 0.6758, 0.1554], ["C", "4e", 0.0557, 0.2429, 0.1849], ["C", "4e", 0.1543, 0.1742, 0.5136], ["C", "4e", 0.163, 0.5058, 0.565], ["C", "4e", 0.2854, 0.0775, 0.2346], ["C", "4e", 0.2889, 0.0593, 0.679], ["C", "4e", 0.302, 0.0292, 0.7871], ["C", "4e", 0.3295, 0.5755, 0.1244], ["C", "4e", 0.3944, 0.193, 0.0711], ["O", "4e", 0.0445, 0.7279, 0.7792], ["O", "4e", 0.1126, 0.0969, 0.4484], ["O", "4e", 0.1287, 0.6313, 0.5278], ["O", "4e", 0.3234, 0.5044, 0.7996], ["O", "4e", 0.499, 0.6953, 0.4575], ["F", "4e", 0.1904, 0.0812, 0.8369], ["F", "4e", 0.4068, 0.1269, 0.8274]]}}, "values": {"formation_energy_eV_per_atom": -0.649, "energy_above_hull_meV_per_atom": 448, "cohesive_energy_eV_per_atom": 5.29, "band_gap_eV": 4.11, "gap_is_direct": false, "least_direct_gap_eV": 4.16, "density_g_per_cm3": 1.94, "volume_Å3_per_atom": 12.23, "magnetic_order": "none", "covalent_groups_of_non_metals_per_formula_unit": {"C3H3F2": 1, "CO": 5}, "dimensions_of_bonding": 0, "is_polar": false, "nearest_neighbours_Å": {"H–C": 1.08, "C–O": 1.14, "C–C": 1.33, "C–F": 1.38, "Mn–C": 1.81}, "neighbours": {"Mn": "6 C (5 at 1.81 to 1.85 and 1 at 2.11 Å) [MnC₆ octahedron, uneven bonds, angles 81 to 96°]", "H1, H2 and H3": "1 C at 1.08 to 1.09 Å", "C1, C2, C3, C4 and C8": "1 O at 1.14 to 1.15 Å and 1 Mn at 1.81 to 1.85 Å (O–C–Mn 176 to 178°)", "C5": "2 C at 1.33 and 1.49 Å (115° apart) and 1 Mn at 2.11 Å", "C6": "1 H at 1.09 Å, 2 F at 1.38 and 1.39 Å and 1 C at 1.49 Å", "C7": "2 H at 1.08 and 1.09 Å (115° apart) and 1 C at 1.33 Å", "O1, O2, O3, O4 and O5": "1 C at 1.14 to 1.15 Å", "F1 and F2": "1 C at 1.38 to 1.39 Å"}, "lowest_mixture_of_other_formulas": [{"formula": "C", "share_of_atoms": 0.329}, {"formula": "(H3O)F", "space_group": "Pnma", "share_of_atoms": 0.263, "formation_energy_eV_per_atom": -1.363, "structure_is_from": "the Materials Project"}, {"formula": "CO2", "space_group": "Pa-3", "share_of_atoms": 0.197, "formation_energy_eV_per_atom": -1.384, "structure_is_from": "the Materials Project"}, {"formula": "MnCO3", "space_group": "R-3c", "share_of_atoms": 0.132, "formation_energy_eV_per_atom": -1.782, "structure_is_from": "the Materials Project"}, {"formula": "MnF2", "space_group": "Pbcn", "share_of_atoms": 0.079, "formation_energy_eV_per_atom": -2.91, "structure_is_from": "the Materials Project"}], "energy_above_that_mixture_meV_per_atom": 448}, "measured": ["Measured at 173 K: a = 9.847 Å, b = 7.692 Å, c = 13.472 Å and β = 91.41° (Dalton Transactions, 2009; COD 7001459). The relaxed volume is 8.8% smaller. In the measured cell, the relaxed fractional coordinates put every atom but H within 0.18 Å of its measured place, and every H within 0.29 Å. A measured place of H is often rough, above all where it was found with X-rays, which hardly see H and put it too near the atom that it is bonded to."], "notes_on_the_results": {"notes": ["DFT reaches this structure both by itself and after a learned potential has taken the relaxation's first steps. No distortion of lower symmetry was looked for, except any that an order of spins or orbitals brings, so the crystal may be unstable against one.", "Its volume ends 9% smaller than in the measured structure from which it began. The calculation leaves out thermal and zero-point expansion.", "The strongest bonds, judged by their lengths, form separate MnH₃C₈O₅F₂ groups, and the shortest contact between those is H–F at 2.50 Å. Between atoms other than H it is O–F at 2.87 Å.", "The formation energy is relative to antiferromagnetic δ-Mn (lower in r²SCAN+rVV10 than its usual form), H₂ molecules, graphite, O₂ molecules and F₂ molecules.", "The MnF₂ in the mixture lies 3 meV per atom below its usual form, which is in space group P4_2/mnm (COD 9007535).", "No moments survive from a start with parallel spins.", "The band gap is indirect, from the zone-boundary point k = (0, 0.5, 0) to the zone-boundary point k = (0.5, 0, 0). The least direct gap lies at a point near k = (0.47, 0.32, 0.02). Here k is in the reciprocal axes of the conventional cell."]}, "run_times": {"relaxation_and_ground_state": ["The learned potential PET-OMat, first guess at the structure, which DFT may not use (76 atoms): 41 s on 4 vCPUs (AMD EPYC).", "r²SCAN+rVV10 single point, 2 runs (76 atoms, 12 k-points, spin-polarised): 19 to 23 s each on 16 vCPUs (Intel Xeon).", "r²SCAN+rVV10 relaxation, 4 runs (76 atoms): from 20 s (12 k-points, 2 steps) to 74 s (12 k-points, 14 steps) on 16 vCPUs (Intel Xeon), summing to 2.8 min.", "r²SCAN+rVV10 single point with band energies, 3 runs (76 atoms, 12 k-points): from 21 s (bands at 41 k-points) to 63 s (bands at 59 k-points) on 16 vCPUs, summing to 1.9 min.", "Together these used 89 vCPU-minutes."]}}